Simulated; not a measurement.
{"formula": "TlCrF3", "space_group": "P4/mbm", "property": "band gap", "method": {"name": "HSE06, without phonons or spin–orbit coupling, but for the values that name the coupling", "program": "dft", "known_error": "In our tests on 44 magnetic insulators of 3d metals, HSE06 missed the measured gap, mostly an edge of absorption, by 0.7 eV on average, and was usually too wide."}, "notes": ["Whether the gap is direct is judged in the zone of the magnetic cell, which is twice as large as the crystal's primitive cell and folds its bands.", "That is with the moments along c, and is only an estimate, since a magnet's band edges may be other states in the two methods.", "The remaining notes are on the crystal's structure and ground state.", "r²SCAN+U can choose the wrong magnetic order, or give one to a crystal that really has none."], "caution": "The crystal's structure or ground state is in some doubt; see the notes after the results.", "values": {"band_gap_eV": 2.44, "gap_type": "indirect", "least_direct_gap_eV": 2.55, "band_gap_with_spin_orbit_eV": 2.25, "sizes_of_the_largest_moments_within_atomic_spheres_μB": {"Cr": 3.11}}, "structure": {"cell": {"a": 6.191, "c": 4.011}, "sites": [["Tl", "2a", 0, 0, 0], ["Cr", "2c", 0, 0.5, 0.5], ["F", "2d", 0, 0.5, 0], ["F", "4h", 0.2254, 0.7254, 0.5]], "relaxed_in": "r²SCAN+U (U = 1 eV on Cr)", "starting_structure": "a calculated one from the Alexandria database"}, "ground_state": {"method": "r²SCAN+U", "program": "dft", "energy_above_hull_meV_per_atom": 32, "band_gap_eV": 1.44, "band_gap_with_spin_orbit_eV": 1.25, "magnetic_order": "antiferromagnetic"}, "notes_on_the_results": {"notes": ["The gap with spin–orbit coupling is HSE06's, less the 0.19 eV that the coupling takes from the gap in r²SCAN+U on this structure.", "The remaining notes are on the crystal's structure and ground state.", "The lowest calculated mixture of competing phases rests on the fitted energy of Cr, with which that metal's compounds are usually off by 0.1 eV for each of its atoms, and seldom by over 0.3. Alloys and other metal-rich compounds of Cr are left out in r²SCAN+U, and one of them might lower the mixture."]}, "run_times": {"this_property": ["HSE06 single point with band energies (20 atoms, 32 k-points, bands at 1 k-point, spin-polarised): 51 s on 16 vCPUs (Intel Xeon)."]}}